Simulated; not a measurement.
{"formula": "K3Mo10O30", "space_group": "C2/m", "property": "sound speeds, the Debye temperature, and rough estimates of the thermal conductivity", "method": {"name": "Christoffel's equation for sound, starting from the crystal as relaxed in rVV10", "program": "VASP 6.6.1", "run_in": "rVV10", "by_quantity": ["Debye temperature, longitudinal speed of sound, transverse speed of sound: rVV10, from the elastic constants"], "in_general": "The elastic constants, from strained cells in the ground state's own method, give the speeds and the Debye temperature. Cahill's model gives the conductivity of a glass, and Slack's formula a rough one for the crystal, with no scattering calculated and the anharmonicity guessed from Poisson's ratio. In our test on 51 measured crystals, with r²SCAN's elastic constants, Slack's was typically off by a factor of 2.6, either way. The ground state's own program gives the stresses. Our own scripts fit the elastic constants to them, and apply the published formulas."}, "caution": "Some of these results are doubtful; see the notes after them.", "values": {"longitudinal_sound_speed_of_a_polycrystal_in_km/s": 4.95, "shear_sound_speed_of_a_polycrystal_in_km/s": 2.93, "Debye_mean_of_the_sound_speeds_in_km/s": 3.01, "highest_sound_speed_in_any_direction_in_km/s": 7.7, "lowest_sound_speed_in_any_direction_in_km/s": 2.13, "acoustic_impedance_of_a_polycrystal_in_MRayl": 20.8, "Debye_temperature_from_the_elastic_constants_in_K": 369, "least_lattice_thermal_conductivity_at_300_K_by_Cahill's_model_in_W/(m_K)": 0.92, "lattice_thermal_conductivity_at_300_K_by_Slack's_formula_in_W/(m_K)": null}, "structure": {"cell": {"a": 18.324, "b": 7.619, "c": 9.953, "beta": 117.59}, "sites": [["K", "2a", 0, 0, 0], ["K", "4i", 0.3137, 0, 0.7804], ["Mo", "4i", 0.2713, 0, 0.3266], ["Mo", "8j", 0.0809, 0.2451, 0.4544], ["Mo", "8j", 0.1371, 0.251, 0.8481], ["O", "4e", 0.25, 0.25, 0], ["O", "4i", 0.0811, 0, 0.4864], ["O", "4i", 0.1406, 0, 0.8325], ["O", "4i", 0.1785, 0, 0.1635], ["O", "4i", 0.2472, 0, 0.4755], ["O", "4i", 0.3448, 0, 0.1878], ["O", "4i", 0.412, 0, 0.5107], ["O", "8j", 0.0373, 0.2531, 0.6478], ["O", "8j", 0.0871, 0.2824, 0.9549], ["O", "8j", 0.1025, 0.247, 0.3045], ["O", "8j", 0.187, 0.2578, 0.659]], "relaxed_in": "rVV10", "starting_structure": "a measured one from the Crystallography Open Database"}, "notes_on_the_results": {"notes": ["Sound, from the elastic constants by VASP's rVV10: in a polycrystal 4.95 km/s lengthwise and 2.93 in shear, from a bulk modulus of 54.7 GPa, a shear modulus of 36.1 GPa and a density of 4.20 g/cm³. Its acoustic impedance is 20.8 MRayl.", "The three waves' speeds in km/s are 3.95, 2.76 and 2.60 along a; 7.70, 3.23 and 2.46 along b; 4.03, 2.62 and 2.61 along c. Over all directions they range from 2.13 to 7.70.", "Debye temperature: 369 K, from a mean speed of 3.01 km/s, which is over the single crystal's directions and weights the slowest waves most.", "Cahill's model gives 0.92 W/(m K) at 300 K for the conductivity that its lattice would have as a glass, which is roughly the least that it could have.", "In rVV10 it is a metal, whose electrons carry and scatter heat, so Slack's estimate is left out.", "A strain moves atoms by up to 0.12 Å, so a constant may depend on the strain's size."]}, "run_times": {"this_calculation": ["The learned potential PET-OMat, finite-difference Hessian to precondition DFT's relaxation, 9 runs (43 atoms): 13 to 26 s each on 4 vCPUs, summing to 3.2 min.", "VASP, rVV10 relaxation in a fixed cell for the elastic constants, 9 runs (43 atoms, 294 k-points): from 2.2 h (4 steps) to 8.9 h (9 steps) on 32 vCPUs (AMD EPYC), summing to 46 h.", "VASP, rVV10 single point for the elastic constants (43 atoms, 294 k-points): 50 min on 32 vCPUs (AMD EPYC).", "Together these used 1483 vCPU-hours."]}}